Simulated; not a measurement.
{"formula": "Sr3NbN3", "space_group": "P6_3/m", "property": "elastic stiffness", "method": {"name": "r²SCAN, from the stresses under strains of about 1% with the atoms relaxed, at 0 K", "program": "dft", "known_error": "In our tests of r²SCAN on semiconductors and insulators without moments, the bulk modulus was typically 6% from the measured one (167 crystals), and the shear modulus 4%, mostly too high (57)."}, "notes": ["The constants are the independent ones, in Voigt's notation, with x along a and y in the plane of a and b.", "The first three moduli are a polycrystal's, as Hill's means of Reuss's and Voigt's bounds, and they give the sound speeds and the Debye temperature. The hydrostatic bulk modulus is a single crystal's, in the limit of zero pressure. The minimum conductivity is Cahill's estimate of what vibrations alone would carry in the same solid fully disordered, at high temperature, and isn't the crystal's.", "An elastically stable crystal can still have unstable vibrations."], "caution": "Some of these results are doubtful; see the notes after them.", "values": {"bulk_modulus_GPa": 61.3, "shear_modulus_GPa": 20.0, "young_modulus_GPa": 54.2, "poisson_ratio": 0.35, "elastically_stable": true, "elastic_constants_GPa": {"C11": 77.8, "C12": 64.3, "C13": 37.2, "C33": 120, "C44": 40.4}, "density_g_per_cm3": 4.46, "hydrostatic_bulk_modulus_GPa": 61.1, "bulk_modulus_bounds_GPa": [61.1, 61.4], "shear_modulus_bounds_GPa": [13.5, 26.6], "universal_anisotropy_index": 4.9, "bulk_over_shear_modulus": 3.06, "young_moduli_along_x_y_z_GPa": [24.2, 24.2, 100], "linear_compressibilities_along_x_y_z_per_TPa": [5.79, 5.79, 4.76], "longitudinal_sound_speed_km_per_s": 4.44, "transverse_sound_speed_km_per_s": 2.12, "mean_sound_speed_km_per_s": 2.38, "debye_temperature_K": 257, "minimum_lattice_thermal_conductivity_W_per_m_K": 0.63}, "structure": {"cell": {"a": 7.908, "c": 5.47}, "sites": [["Sr", "6h", 0.3568, 0.1133, 0.25], ["Nb", "2c", "1/3", "2/3", 0.25], ["N", "6h", 0.1317, 0.7386, 0.25]], "relaxed_in": "r²SCAN", "starting_structure": "a calculated one from the Alexandria database"}, "ground_state": {"method": "r²SCAN", "program": "dft", "energy_above_hull_meV_per_atom": 80, "magnetic_order": "none"}, "notes_on_the_results": {"notes": ["The crystal is so anisotropic that its polycrystal's shear modulus, and what follows from that, is only a rough guide.", "The remaining notes are on the crystal's structure and ground state.", "At its size, the gap in r²SCAN is typically 20 to 40% too narrow, by our tests, and can be under half the real one."]}, "run_times": {"this_property": ["r²SCAN relaxation in a fixed cell for the elastic constants, 5 runs (14 atoms, 96 k-points): from 6 s (1 step) to 23 s (5 steps) on 16 vCPUs (AMD EPYC), summing to 69 s."]}}